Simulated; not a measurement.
{"formula": "PtCuAuZn", "space_group": "Pmmm", "property": "Bader charges", "method": {"name": "r²SCAN, with Bader's analysis of the density", "program": "our DFT code", "known_error": "In our tests on over 100 crystals, our DFT code's and VASP's mean charges of an element differed by 0.01 e in the median, and by about 0.3 e at most, in perchlorates, where our DFT code's match a calculation with all the electrons."}, "notes": ["A Bader charge is not an oxidation state: in a salt it's usually smaller, and in an alloy it also counts how the atoms share the space.", "Our own script averages the atoms' charges, and gives any maximum of the density on a bond between two like atoms of a non-metal or metalloid to those atoms.", "Electrons between the atoms, as in an electride, count as an atom's unless the density has a maximum there.", "The values leave out spin–orbit coupling."], "structure": {"cell": {"a": 3.643, "b": 3.916, "c": 4.018}, "sites": [["Pt", "1a", 0, 0, 0], ["Cu", "1d", 0.5, 0, 0.5], ["Au", "1g", 0, 0.5, 0.5], ["Zn", "1f", 0.5, 0.5, 0]], "relaxed_in": "r²SCAN", "starting_structure": "a calculated one from the Open Quantum Materials Database"}, "values": {"mean_charges_e": {"Pt": -0.58, "Cu": 0.33, "Au": -0.42, "Zn": 0.66}, "mean_basin_volumes_Å3": {"Pt": 18.2, "Cu": 10.8, "Au": 17.8, "Zn": 10.5}}, "ground_state": {"method": "r²SCAN", "program": "our DFT code", "energy_above_hull_meV_per_atom": 21, "magnetic_order": "none"}, "run_times": {"this_property": ["Our DFT code, r²SCAN single point with Bader charges (4 atoms, 3,640 k-points): 38 s on 4 vCPUs (AMD EPYC)."]}}